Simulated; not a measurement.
{"series": "Single H atoms in oxygen vacancies in amorphous In–Ga–Zn oxide (In:Ga:Zn = 10:1:1)", "what_changes": "the site, named by the metals about the O that was taken out", "about": "These values are gathered from the members' own records, and the series may have further members that aren't given here. A pair of members is compared in the methods that have both. The methods disagree on it if two put it in opposite orders, each by more than any stated margin, and it's otherwise too close to tell if one is within that margin. Signs are counted likewise. A percentage is null where the mean size is within the margin. Agreement between methods doesn't show that they're right.", "quantities": [{"quantity": "the level (+1/−1) from the conduction edge, in eV", "methods_and_checks": ["Plane-wave PAW DFT, in periodic amorphous cells of about 72 metal atoms that a learned potential quenched and r²SCAN relaxed. r²SCAN found the structures, and the hybrids are single points there. DD-PBE0 has 1/ε∞ of exact exchange, and HISS is a double range-separated hybrid. \"HSE06, relaxed\" is no single point, but has each structure converged again in HSE06. At each charge DFT relaxed starting structures about the site, and for a full shell that stayed there a learned potential proposed more. The lowest form at the site was taken, which needn't be the lowest in the cell. Where hops were searched, it then settled, step by step, into any lower minimum that it reaches with its electrons kept, either over less than 0.2 eV or, if that minimum is no hop away, by a way no higher than its lowest hop. Values are for the settled form unless they say otherwise. Only forms with the H on metal were searched, and a hydroxyl beside trapped electrons may lie lower. Further electrons count as the defect's if a metal within 4.2 Å of the H has a good share of them, so their trap may be a new bond beside it. Some starts at −1 moved metals or an O by 1 to 3 Å to make room for one, and how fast such a form arises is unknown. The learned potential followed up only the first round of those starts, and only where that gave a new or lower form. A formation energy has the Fermi level at the conduction edge, counts O from ½O₂ and H from ½H₂ at rest, and has Kumagai and Oba's correction for a charge's images. A level (q/q′) is the Fermi level at which those charges tie. Levels are counted from the same method's conduction edge in the perfect cell, with its atoms at rest, so a negative one is in the gap and a positive one in the band. A site that has no such form, as one that traps nothing, has no value. From each method's conduction edge, 29 levels lay on average 0.57 eV higher in r²SCAN than in the RPA with G₀W₀'s edge, and 0.40 higher in HSE06 (19 and 14% of G₀W₀'s gap). DD-PBE0's and HISS's differed from the RPA's by 2 and 5% of it (root mean squares), though their gaps are 17% wider. In a larger sample r²SCAN's offset from the RPA was about 60% greater in Ga₂O₃ than in In-rich films, and HSE06's 35% (from seven and eight levels), so both probably understate a fall in levels with Ga. Shallow forms may ionise in a larger cell, and are commonest in films with little Ga. We found no measured thermodynamic level or formation energy of this defect in an amorphous film, so those and their trends with composition are unchecked. In crystalline ZnO, r²SCAN makes H on an O site a shallow donor, as is observed. Five of hydrogen's harmonic wavenumbers in crystalline ZnO and In₂O₃ were 5.3% from measured ones in r²SCAN (root mean square, with the stretches' anharmonicity taken out), which just misses our bar of 5%. This defect's two were 8% low and 5% high. HSE06's gap of amorphous InGaZnO₄ is 21% under measured ones, and DD-PBE0's and HISS's are 8 to 9% over."], "members": [{"member": "cell 1, site 130 (In3)", "note": "Its trapped form is shallow in r²SCAN.", "r²SCAN": 1.09, "DD-PBE0": 0.71, "HISS": 0.77}, {"member": "cell 1, site 141 (In4)", "note": "Its trapped form is shallow in r²SCAN.", "r²SCAN": 1.1, "DD-PBE0": 0.63, "HISS": 0.61}, {"member": "cell 1, site 161 (In3)", "note": "Its trapped form is shallow in r²SCAN.", "r²SCAN": 1.18, "DD-PBE0": 0.72, "HISS": 0.72}, {"member": "cell 2, site 141 (In3)", "note": "Its trapped form is shallow in r²SCAN.", "r²SCAN": 0.86, "DD-PBE0": 0.45, "HISS": 0.5}, {"member": "cell 2, site 77 (In2GaZn)", "r²SCAN": 1.98, "DD-PBE0": 1.58, "HISS": 1.61}, {"member": "cell 2, site 94 (In3)", "note": "Its trapped form is shallow in r²SCAN.", "r²SCAN": 1.23, "DD-PBE0": 0.76, "HISS": 0.76}, {"member": "cell 3, site 150 (In3Zn)", "note": "Its trapped form is shallow in r²SCAN.", "r²SCAN": 1.24, "DD-PBE0": 0.8, "HISS": 0.83}, {"member": "cell 3, site 85 (In4)", "note": "Its trapped form is shallow in r²SCAN.", "r²SCAN": 1.33, "DD-PBE0": 0.81, "HISS": 0.76}, {"member": "cell 4, site 117 (In3)", "r²SCAN": 0.96, "DD-PBE0": 0.53, "HISS": 0.55}, {"member": "cell 4, site 123 (In4)", "note": "Its trapped form is shallow in r²SCAN.", "r²SCAN": 1.01, "DD-PBE0": 0.57, "HISS": 0.6}, {"member": "cell 4, site 130 (In2Ga)", "note": "Its trapped form is shallow in r²SCAN.", "r²SCAN": 1.15, "DD-PBE0": 0.72, "HISS": 0.75}, {"member": "cell 5, site 167 (In3Zn)", "note": "Its trapped form is shallow in r²SCAN.", "r²SCAN": 0.84, "DD-PBE0": 0.38, "HISS": 0.4}, {"member": "cell 5, site 176 (In2Ga)", "r²SCAN": 1.17, "DD-PBE0": 0.68, "HISS": 0.64}, {"member": "cell 5, site 95 (In3Ga)", "note": "Its trapped form is shallow in r²SCAN.", "r²SCAN": 1.01, "DD-PBE0": 0.44, "HISS": 0.33}, {"member": "cell 6, site 122 (Ga2Zn)", "note": "Its trapped form is shallow in r²SCAN.", "r²SCAN": 1.64, "DD-PBE0": 1.24, "HISS": 1.26}, {"member": "cell 6, site 133 (In4)", "note": "Its trapped form is shallow in r²SCAN.", "r²SCAN": 1.19, "DD-PBE0": 0.58, "HISS": 0.44}, {"member": "cell 6, site 79 (In4)", "note": "Its trapped form is shallow in r²SCAN.", "r²SCAN": 1.07, "DD-PBE0": 0.61, "HISS": 0.6}, {"member": "cell 7, site 116 (In3Ga)", "r²SCAN": 1.02, "DD-PBE0": 0.57, "HISS": 0.6}, {"member": "cell 7, site 128 (In2Ga)", "r²SCAN": 0.79, "DD-PBE0": 0.42, "HISS": 0.51}, {"member": "cell 7, site 153 (InGaZn)", "note": "Its trapped form is shallow in r²SCAN.", "r²SCAN": 1.25, "DD-PBE0": 0.75, "HISS": 0.77}]}, {"quantity": "the level (+1/−1) from the conduction edge once each charge has made the most downhill of its lowest few hops, if any, in eV", "methods_and_checks": ["Plane-wave PAW DFT, in periodic amorphous cells of about 72 metal atoms that a learned potential quenched and r²SCAN relaxed. r²SCAN found the structures, and the hybrids are single points there. DD-PBE0 has 1/ε∞ of exact exchange, and HISS is a double range-separated hybrid. \"HSE06, relaxed\" is no single point, but has each structure converged again in HSE06. At each charge DFT relaxed starting structures about the site, and for a full shell that stayed there a learned potential proposed more. The lowest form at the site was taken, which needn't be the lowest in the cell. Where hops were searched, it then settled, step by step, into any lower minimum that it reaches with its electrons kept, either over less than 0.2 eV or, if that minimum is no hop away, by a way no higher than its lowest hop. Values are for the settled form unless they say otherwise. Only forms with the H on metal were searched, and a hydroxyl beside trapped electrons may lie lower. Further electrons count as the defect's if a metal within 4.2 Å of the H has a good share of them, so their trap may be a new bond beside it. Some starts at −1 moved metals or an O by 1 to 3 Å to make room for one, and how fast such a form arises is unknown. The learned potential followed up only the first round of those starts, and only where that gave a new or lower form. A formation energy has the Fermi level at the conduction edge, counts O from ½O₂ and H from ½H₂ at rest, and has Kumagai and Oba's correction for a charge's images. A level (q/q′) is the Fermi level at which those charges tie. Levels are counted from the same method's conduction edge in the perfect cell, with its atoms at rest, so a negative one is in the gap and a positive one in the band. A site that has no such form, as one that traps nothing, has no value. From each method's conduction edge, 29 levels lay on average 0.57 eV higher in r²SCAN than in the RPA with G₀W₀'s edge, and 0.40 higher in HSE06 (19 and 14% of G₀W₀'s gap). DD-PBE0's and HISS's differed from the RPA's by 2 and 5% of it (root mean squares), though their gaps are 17% wider. In a larger sample r²SCAN's offset from the RPA was about 60% greater in Ga₂O₃ than in In-rich films, and HSE06's 35% (from seven and eight levels), so both probably understate a fall in levels with Ga. Shallow forms may ionise in a larger cell, and are commonest in films with little Ga. We found no measured thermodynamic level or formation energy of this defect in an amorphous film, so those and their trends with composition are unchecked. In crystalline ZnO, r²SCAN makes H on an O site a shallow donor, as is observed. Five of hydrogen's harmonic wavenumbers in crystalline ZnO and In₂O₃ were 5.3% from measured ones in r²SCAN (root mean square, with the stretches' anharmonicity taken out), which just misses our bar of 5%. This defect's two were 8% low and 5% high. HSE06's gap of amorphous InGaZnO₄ is 21% under measured ones, and DD-PBE0's and HISS's are 8 to 9% over."], "members": [{"member": "cell 1, site 130 (In3)", "note": "Its trapped form is shallow in r²SCAN.", "r²SCAN": 1.36, "DD-PBE0": 0.96, "HISS": 0.89}, {"member": "cell 1, site 141 (In4)", "note": "Its trapped form is shallow in r²SCAN.", "r²SCAN": 1.39, "DD-PBE0": 0.97, "HISS": 0.89}, {"member": "cell 1, site 161 (In3)", "note": "Its trapped form is shallow in r²SCAN.", "r²SCAN": 1.18, "DD-PBE0": 0.72, "HISS": 0.72}, {"member": "cell 2, site 141 (In3)", "note": "Its trapped form is shallow in r²SCAN.", "r²SCAN": 1.05, "DD-PBE0": 0.7, "HISS": 0.71}, {"member": "cell 2, site 77 (In2GaZn)", "r²SCAN": 1.98, "DD-PBE0": 1.58, "HISS": 1.61}, {"member": "cell 2, site 94 (In3)", "note": "Its trapped form is shallow in r²SCAN.", "r²SCAN": 1.28, "DD-PBE0": 0.84, "HISS": 0.75}, {"member": "cell 3, site 150 (In3Zn)", "note": "Its trapped form is shallow in r²SCAN.", "r²SCAN": 1.48, "DD-PBE0": 1.1, "HISS": 1.07}, {"member": "cell 3, site 85 (In4)", "note": "Its trapped form is shallow in r²SCAN.", "r²SCAN": 1.33, "DD-PBE0": 0.81, "HISS": 0.76}, {"member": "cell 4, site 117 (In3)", "r²SCAN": 1.4, "DD-PBE0": 0.99, "HISS": 0.92}, {"member": "cell 4, site 123 (In4)", "note": "Its trapped form is shallow in r²SCAN.", "r²SCAN": 1.29, "DD-PBE0": 0.9, "HISS": 0.88}, {"member": "cell 4, site 130 (In2Ga)", "note": "Its trapped form is shallow in r²SCAN.", "r²SCAN": 1.15, "DD-PBE0": 0.72, "HISS": 0.75}, {"member": "cell 5, site 167 (In3Zn)", "note": "Its trapped form is shallow in r²SCAN.", "r²SCAN": 1.16, "DD-PBE0": 0.66, "HISS": 0.48}, {"member": "cell 5, site 176 (In2Ga)", "r²SCAN": 1.63, "DD-PBE0": 1.16, "HISS": 1.06}, {"member": "cell 5, site 95 (In3Ga)", "note": "Its trapped form is shallow in r²SCAN.", "r²SCAN": 1.01, "DD-PBE0": 0.44, "HISS": 0.33}, {"member": "cell 6, site 122 (Ga2Zn)", "note": "Its trapped form is shallow in r²SCAN.", "r²SCAN": 1.64, "DD-PBE0": 1.24, "HISS": 1.26}, {"member": "cell 6, site 133 (In4)", "note": "Its trapped form is shallow in r²SCAN.", "r²SCAN": 1.3, "DD-PBE0": 0.73, "HISS": 0.53}, {"member": "cell 6, site 79 (In4)", "note": "Its trapped form is shallow in r²SCAN.", "r²SCAN": 1.34, "DD-PBE0": 0.89, "HISS": 0.8}, {"member": "cell 7, site 116 (In3Ga)", "r²SCAN": 1.02, "DD-PBE0": 0.57, "HISS": 0.6}, {"member": "cell 7, site 128 (In2Ga)", "r²SCAN": 0.79, "DD-PBE0": 0.42, "HISS": 0.51}, {"member": "cell 7, site 153 (InGaZn)", "note": "Its trapped form is shallow in r²SCAN.", "r²SCAN": 1.25, "DD-PBE0": 0.75, "HISS": 0.77}], "agreement": {"margin": 0.05, "all methods": {"on_each_member's_sign": {"agree": 20, "disagree": 0}, "on_each_pair's_order": {"agree": 136, "disagree": 7, "too_close_to_tell": 47}}, "DD-PBE0 against r²SCAN": {"on_each_member's_sign": {"agree": 20, "disagree": 0}, "on_each_pair's_order": {"agree": 154, "disagree": 0, "too_close_to_tell": 36}, "mean_difference": -0.444, "mean_absolute_difference_as_percent_of_the_mean_size": 34.1, "mean_absolute_difference_in_changes_between_members_as_percent_of_their_mean_size": 24.8}, "HISS against r²SCAN": {"on_each_member's_sign": {"agree": 20, "disagree": 0}, "on_each_pair's_order": {"agree": 137, "disagree": 7, "too_close_to_tell": 46}, "mean_difference": -0.487, "mean_absolute_difference_as_percent_of_the_mean_size": 37.4, "mean_absolute_difference_in_changes_between_members_as_percent_of_their_mean_size": 48.5}}}, {"quantity": "the formation energy at charge +1, in eV"}, {"quantity": "the formation energy at charge −1, in eV"}, {"quantity": "the energy of filling the same site's vacancy from H₂, from charge 0 to +1, for each H and with electrons at the conduction edge, in eV", "methods_and_checks": ["Plane-wave PAW DFT, in periodic amorphous cells of about 72 metal atoms that a learned potential quenched and r²SCAN relaxed. r²SCAN found the structures, and the hybrids are single points there. DD-PBE0 has 1/ε∞ of exact exchange, and HISS is a double range-separated hybrid. \"HSE06, relaxed\" is no single point, but has each structure converged again in HSE06. At each charge DFT relaxed starting structures about the site, and for a full shell that stayed there a learned potential proposed more. The lowest form at the site was taken, which needn't be the lowest in the cell. Where hops were searched, it then settled, step by step, into any lower minimum that it reaches with its electrons kept, either over less than 0.2 eV or, if that minimum is no hop away, by a way no higher than its lowest hop. Values are for the settled form unless they say otherwise. Only forms with the H on metal were searched, and a hydroxyl beside trapped electrons may lie lower. Further electrons count as the defect's if a metal within 4.2 Å of the H has a good share of them, so their trap may be a new bond beside it. Some starts at −1 moved metals or an O by 1 to 3 Å to make room for one, and how fast such a form arises is unknown. The learned potential followed up only the first round of those starts, and only where that gave a new or lower form. A formation energy has the Fermi level at the conduction edge, counts O from ½O₂ and H from ½H₂ at rest, and has Kumagai and Oba's correction for a charge's images. A level (q/q′) is the Fermi level at which those charges tie. Levels are counted from the same method's conduction edge in the perfect cell, with its atoms at rest, so a negative one is in the gap and a positive one in the band. A site that has no such form, as one that traps nothing, has no value. From each method's conduction edge, 29 levels lay on average 0.57 eV higher in r²SCAN than in the RPA with G₀W₀'s edge, and 0.40 higher in HSE06 (19 and 14% of G₀W₀'s gap). DD-PBE0's and HISS's differed from the RPA's by 2 and 5% of it (root mean squares), though their gaps are 17% wider. In a larger sample r²SCAN's offset from the RPA was about 60% greater in Ga₂O₃ than in In-rich films, and HSE06's 35% (from seven and eight levels), so both probably understate a fall in levels with Ga. Shallow forms may ionise in a larger cell, and are commonest in films with little Ga. We found no measured thermodynamic level or formation energy of this defect in an amorphous film, so those and their trends with composition are unchecked. In crystalline ZnO, r²SCAN makes H on an O site a shallow donor, as is observed. Five of hydrogen's harmonic wavenumbers in crystalline ZnO and In₂O₃ were 5.3% from measured ones in r²SCAN (root mean square, with the stretches' anharmonicity taken out), which just misses our bar of 5%. This defect's two were 8% low and 5% high. HSE06's gap of amorphous InGaZnO₄ is 21% under measured ones, and DD-PBE0's and HISS's are 8 to 9% over."], "members": [{"member": "cell 1, site 130 (In3)", "note": "The bare vacancy is shallow in r²SCAN.", "r²SCAN": -0.66, "DD-PBE0": -0.29, "HISS": -0.5}, {"member": "cell 1, site 141 (In4)", "r²SCAN": -0.61, "DD-PBE0": -0.07, "HISS": -0.09}, {"member": "cell 1, site 161 (In3)", "r²SCAN": -0.66, "DD-PBE0": -0.27, "HISS": -0.52}, {"member": "cell 2, site 141 (In3)", "note": "The bare vacancy is shallow in r²SCAN.", "r²SCAN": -0.64, "DD-PBE0": -0.31, "HISS": -0.57}, {"member": "cell 2, site 94 (In3)", "note": "The bare vacancy is shallow in r²SCAN.", "r²SCAN": -0.81, "DD-PBE0": -0.36, "HISS": -0.49}, {"member": "cell 3, site 87 (In4)", "note": "The bare vacancy is shallow in r²SCAN.", "r²SCAN": -0.9, "DD-PBE0": -0.52, "HISS": -0.72}, {"member": "cell 4, site 117 (In3)", "r²SCAN": -0.21, "DD-PBE0": 0.27, "HISS": 0.16}, {"member": "cell 4, site 123 (In4)", "note": "The bare vacancy is shallow in r²SCAN.", "r²SCAN": -0.67, "DD-PBE0": -0.29, "HISS": -0.5}, {"member": "cell 4, site 130 (In2Ga)", "note": "The bare vacancy is shallow in r²SCAN.", "r²SCAN": -1.25, "DD-PBE0": -0.83, "HISS": -1.01}, {"member": "cell 5, site 167 (In3Zn)", "r²SCAN": -0.4, "DD-PBE0": 0.09, "HISS": -0.03}, {"member": "cell 5, site 176 (In2Ga)", "r²SCAN": -0.44, "DD-PBE0": 0.03, "HISS": -0.03}, {"member": "cell 5, site 95 (In3Ga)", "r²SCAN": -0.85, "DD-PBE0": -0.41, "HISS": -0.58}, {"member": "cell 6, site 122 (Ga2Zn)", "note": "The bare vacancy is shallow in r²SCAN.", "r²SCAN": -1.49, "DD-PBE0": -1.32, "HISS": -1.76}, {"member": "cell 6, site 133 (In4)", "r²SCAN": -0.67, "DD-PBE0": -0.15, "HISS": -0.21}, {"member": "cell 7, site 116 (In3Ga)", "r²SCAN": -0.94, "DD-PBE0": -0.46, "HISS": -0.58}, {"member": "cell 7, site 128 (In2Ga)", "r²SCAN": -0.56, "DD-PBE0": -0.13, "HISS": -0.28}], "agreement": {"margin": 0.05, "all methods": {"on_each_member's_sign": {"agree": 13, "disagree": 2, "too_close_to_tell": 1}, "on_each_pair's_order": {"agree": 94, "disagree": 2, "too_close_to_tell": 24}}, "DD-PBE0 against r²SCAN": {"on_each_member's_sign": {"agree": 13, "disagree": 2, "too_close_to_tell": 1}, "on_each_pair's_order": {"agree": 99, "disagree": 0, "too_close_to_tell": 21}, "mean_difference": 0.421, "mean_absolute_difference_as_percent_of_the_mean_size": 57.3, "mean_absolute_difference_in_changes_between_members_as_percent_of_their_mean_size": 27.6}, "HISS against r²SCAN": {"on_each_member's_sign": {"agree": 13, "disagree": 1, "too_close_to_tell": 2}, "on_each_pair's_order": {"agree": 94, "disagree": 2, "too_close_to_tell": 24}, "mean_difference": 0.253, "mean_absolute_difference_as_percent_of_the_mean_size": 39.0, "mean_absolute_difference_in_changes_between_members_as_percent_of_their_mean_size": 58.8}}}, {"quantity": "the energy of filling the same site's vacancy from H₂, from charge +2 to +1, for each H and with electrons at the conduction edge, in eV", "methods_and_checks": ["Plane-wave PAW DFT, in periodic amorphous cells of about 72 metal atoms that a learned potential quenched and r²SCAN relaxed. r²SCAN found the structures, and the hybrids are single points there. DD-PBE0 has 1/ε∞ of exact exchange, and HISS is a double range-separated hybrid. \"HSE06, relaxed\" is no single point, but has each structure converged again in HSE06. At each charge DFT relaxed starting structures about the site, and for a full shell that stayed there a learned potential proposed more. The lowest form at the site was taken, which needn't be the lowest in the cell. Where hops were searched, it then settled, step by step, into any lower minimum that it reaches with its electrons kept, either over less than 0.2 eV or, if that minimum is no hop away, by a way no higher than its lowest hop. Values are for the settled form unless they say otherwise. Only forms with the H on metal were searched, and a hydroxyl beside trapped electrons may lie lower. Further electrons count as the defect's if a metal within 4.2 Å of the H has a good share of them, so their trap may be a new bond beside it. Some starts at −1 moved metals or an O by 1 to 3 Å to make room for one, and how fast such a form arises is unknown. The learned potential followed up only the first round of those starts, and only where that gave a new or lower form. A formation energy has the Fermi level at the conduction edge, counts O from ½O₂ and H from ½H₂ at rest, and has Kumagai and Oba's correction for a charge's images. A level (q/q′) is the Fermi level at which those charges tie. Levels are counted from the same method's conduction edge in the perfect cell, with its atoms at rest, so a negative one is in the gap and a positive one in the band. A site that has no such form, as one that traps nothing, has no value. From each method's conduction edge, 29 levels lay on average 0.57 eV higher in r²SCAN than in the RPA with G₀W₀'s edge, and 0.40 higher in HSE06 (19 and 14% of G₀W₀'s gap). DD-PBE0's and HISS's differed from the RPA's by 2 and 5% of it (root mean squares), though their gaps are 17% wider. In a larger sample r²SCAN's offset from the RPA was about 60% greater in Ga₂O₃ than in In-rich films, and HSE06's 35% (from seven and eight levels), so both probably understate a fall in levels with Ga. Shallow forms may ionise in a larger cell, and are commonest in films with little Ga. We found no measured thermodynamic level or formation energy of this defect in an amorphous film, so those and their trends with composition are unchecked. In crystalline ZnO, r²SCAN makes H on an O site a shallow donor, as is observed. Five of hydrogen's harmonic wavenumbers in crystalline ZnO and In₂O₃ were 5.3% from measured ones in r²SCAN (root mean square, with the stretches' anharmonicity taken out), which just misses our bar of 5%. This defect's two were 8% low and 5% high. HSE06's gap of amorphous InGaZnO₄ is 21% under measured ones, and DD-PBE0's and HISS's are 8 to 9% over."], "members": [{"member": "cell 1, site 130 (In3)", "r²SCAN": -0.04, "DD-PBE0": -0.48, "HISS": -0.64}, {"member": "cell 1, site 141 (In4)", "r²SCAN": -0.51, "DD-PBE0": -0.97, "HISS": -1.09}, {"member": "cell 1, site 161 (In3)", "r²SCAN": 0.15, "DD-PBE0": -0.34, "HISS": -0.6}, {"member": "cell 2, site 141 (In3)", "r²SCAN": 0.06, "DD-PBE0": -0.36, "HISS": -0.44}, {"member": "cell 2, site 77 (In2GaZn)", "r²SCAN": 0.33, "DD-PBE0": -0.09, "HISS": -0.2}, {"member": "cell 2, site 94 (In3)", "r²SCAN": 0.16, "DD-PBE0": -0.28, "HISS": -0.43}, {"member": "cell 3, site 87 (In4)", "r²SCAN": 0.01, "DD-PBE0": -0.48, "HISS": -0.66}, {"member": "cell 4, site 117 (In3)", "r²SCAN": -0.09, "DD-PBE0": -0.62}, {"member": "cell 4, site 123 (In4)", "r²SCAN": 0.39, "DD-PBE0": -0.05, "HISS": -0.19}, {"member": "cell 4, site 130 (In2Ga)", "r²SCAN": -0.21, "DD-PBE0": -0.5, "HISS": -0.6}, {"member": "cell 5, site 167 (In3Zn)", "r²SCAN": 0.3, "DD-PBE0": 0.01, "HISS": -0.02}, {"member": "cell 5, site 176 (In2Ga)", "r²SCAN": -0.04, "DD-PBE0": -0.46, "HISS": -0.61}, {"member": "cell 5, site 95 (In3Ga)", "r²SCAN": 0.67, "DD-PBE0": 0.2, "HISS": 0.03}, {"member": "cell 6, site 122 (Ga2Zn)", "r²SCAN": 0.61, "DD-PBE0": 0.01, "HISS": -0.29}, {"member": "cell 6, site 133 (In4)", "r²SCAN": -0.19, "DD-PBE0": -0.7, "HISS": -0.93}, {"member": "cell 7, site 116 (In3Ga)", "r²SCAN": -0.29, "DD-PBE0": -0.67, "HISS": -0.78}, {"member": "cell 7, site 128 (In2Ga)", "r²SCAN": -0.14, "DD-PBE0": -0.59, "HISS": -0.92}]}, {"quantity": "the barrier of the lowest hop found at charge +1 (from H on metal to a hydroxyl), in eV", "methods_and_checks": ["Plane-wave PAW DFT, in periodic amorphous cells of about 72 metal atoms that a learned potential quenched and r²SCAN relaxed. r²SCAN found the structures, and the hybrids are single points there. DD-PBE0 has 1/ε∞ of exact exchange, and HISS is a double range-separated hybrid. \"HSE06, relaxed\" is no single point, but has each structure converged again in HSE06. At each charge DFT relaxed starting structures about the site, and for a full shell that stayed there a learned potential proposed more. The lowest form at the site was taken, which needn't be the lowest in the cell. Where hops were searched, it then settled, step by step, into any lower minimum that it reaches with its electrons kept, either over less than 0.2 eV or, if that minimum is no hop away, by a way no higher than its lowest hop. Values are for the settled form unless they say otherwise. Only forms with the H on metal were searched, and a hydroxyl beside trapped electrons may lie lower. Further electrons count as the defect's if a metal within 4.2 Å of the H has a good share of them, so their trap may be a new bond beside it. Some starts at −1 moved metals or an O by 1 to 3 Å to make room for one, and how fast such a form arises is unknown. The learned potential followed up only the first round of those starts, and only where that gave a new or lower form. A hop moves an O or H by over 1.5 Å to another site, or changes what an H is bonded to. It keeps any trapped electrons at every minimum and saddle on its way, and in r²SCAN has a barrier back of at least 0.15 eV. Its barrier is r²SCAN's highest saddle over the start, with no zero-point energy or correction for images. Where it has several, those within 0.1 eV of that one were tested too, and some lower ones, as where its prefactor is large. Its rate adds the waiting time over any of them that lengthens the wait by a quarter or more in some method. An untested one may still be the slowest. A rate is along that one way, and counts no time in any minimum but the start. A hop's end may fall further. A single hop may be undone, so these aren't the activation energies of diffusion. A hop is a site's lowest of its sort in r²SCAN, even where the defect would sooner ionise. A site has no value where none of that sort was converged, and may have none where its search suggests a lower one, so those that have one needn't be typical. Nor has it one in a method in which the hop is shallow, with a filled level at its start or a counted saddle over the conduction edge or within 0.3 eV of it. Against the RPA at the same structures, 36 barriers of defects with H were on average 12% lower in r²SCAN, and 7 to 8% in HSE06 and DD-PBE0, while HISS's scattered by 12%. For 24 of bare vacancies, the root mean square difference was 5% in HSE06 and DD-PBE0, 10% in r²SCAN and 14% in HISS. Converged again in cells eight times as large, in r²SCAN at the lower cutoff, 61 barriers moved by 0.10 eV (root mean square; 12% of their mean), and most where the defect rearranges the film widely. Nine more had saddles whose filled level lay over r²SCAN's conduction edge or within 0.3 eV of it, and at least four of those ionised. Even with their electrons kept at the defect, the nine fell by 25% on average (17% in HSE06 at those structures), and two by over 75%. We found no measured barrier or rate that is known to be this defect's, so these values are unchecked. Models of films' anneals and transistors' drift that were built on like calculations have missed their tests against measurements."], "members": [{"member": "cell 1, site 130 (In3)", "r²SCAN": 0.89, "DD-PBE0": 0.89, "HISS": 1.04}, {"member": "cell 1, site 141 (In4)", "r²SCAN": 1.39, "DD-PBE0": 1.42, "HISS": 1.64}, {"member": "cell 1, site 161 (In3)", "r²SCAN": 1.1, "DD-PBE0": 1.21, "HISS": 1.53}, {"member": "cell 2, site 141 (In3)", "note": "In r²SCAN it would probably ionise first.", "r²SCAN": 0.99, "DD-PBE0": 1.07, "HISS": 1.32}, {"member": "cell 2, site 77 (In2GaZn)", "note": "In r²SCAN it would probably ionise first.", "r²SCAN": 1.81, "DD-PBE0": 1.83, "HISS": 1.97}, {"member": "cell 2, site 94 (In3)", "r²SCAN": 1.1, "DD-PBE0": 1.16, "HISS": 1.34}, {"member": "cell 3, site 150 (In3Zn)", "r²SCAN": 1.07, "DD-PBE0": 1.07, "HISS": 1.24}, {"member": "cell 3, site 87 (In4)", "r²SCAN": 1.04, "DD-PBE0": 1.0, "HISS": 1.06}, {"member": "cell 4, site 117 (In3)", "r²SCAN": 0.89, "DD-PBE0": 0.95, "HISS": 1.17}, {"member": "cell 4, site 123 (In4)", "r²SCAN": 1.09, "DD-PBE0": 1.15, "HISS": 1.32}, {"member": "cell 4, site 130 (In2Ga)", "r²SCAN": 1.24, "DD-PBE0": 1.34, "HISS": 1.64}, {"member": "cell 5, site 167 (In3Zn)", "r²SCAN": 0.89, "DD-PBE0": 0.94, "HISS": 1.17}, {"member": "cell 5, site 176 (In2Ga)", "r²SCAN": 0.75, "DD-PBE0": 0.8}, {"member": "cell 5, site 95 (In3Ga)", "r²SCAN": 1.28, "DD-PBE0": 1.34, "HISS": 1.58}, {"member": "cell 6, site 133 (In4)", "r²SCAN": 1.19, "DD-PBE0": 1.23, "HISS": 1.41}, {"member": "cell 6, site 79 (In4)", "r²SCAN": 0.34, "DD-PBE0": 0.4, "HISS": 0.56}, {"member": "cell 7, site 116 (In3Ga)", "r²SCAN": 1.32, "DD-PBE0": 1.42, "HISS": 1.61}, {"member": "cell 7, site 128 (In2Ga)", "r²SCAN": 1.1, "DD-PBE0": 1.09, "HISS": 1.3}, {"member": "cell 7, site 153 (InGaZn)", "note": "In r²SCAN it would probably ionise first.", "r²SCAN": 1.29, "DD-PBE0": 1.21, "HISS": 1.17}]}, {"quantity": "the barrier of the lowest hop found at charge +1 (H moves among the metals), in eV", "methods_and_checks": ["Plane-wave PAW DFT, in periodic amorphous cells of about 72 metal atoms that a learned potential quenched and r²SCAN relaxed. r²SCAN found the structures, and the hybrids are single points there. DD-PBE0 has 1/ε∞ of exact exchange, and HISS is a double range-separated hybrid. \"HSE06, relaxed\" is no single point, but has each structure converged again in HSE06. At each charge DFT relaxed starting structures about the site, and for a full shell that stayed there a learned potential proposed more. The lowest form at the site was taken, which needn't be the lowest in the cell. Where hops were searched, it then settled, step by step, into any lower minimum that it reaches with its electrons kept, either over less than 0.2 eV or, if that minimum is no hop away, by a way no higher than its lowest hop. Values are for the settled form unless they say otherwise. Only forms with the H on metal were searched, and a hydroxyl beside trapped electrons may lie lower. Further electrons count as the defect's if a metal within 4.2 Å of the H has a good share of them, so their trap may be a new bond beside it. Some starts at −1 moved metals or an O by 1 to 3 Å to make room for one, and how fast such a form arises is unknown. The learned potential followed up only the first round of those starts, and only where that gave a new or lower form. A hop moves an O or H by over 1.5 Å to another site, or changes what an H is bonded to. It keeps any trapped electrons at every minimum and saddle on its way, and in r²SCAN has a barrier back of at least 0.15 eV. Its barrier is r²SCAN's highest saddle over the start, with no zero-point energy or correction for images. Where it has several, those within 0.1 eV of that one were tested too, and some lower ones, as where its prefactor is large. Its rate adds the waiting time over any of them that lengthens the wait by a quarter or more in some method. An untested one may still be the slowest. A rate is along that one way, and counts no time in any minimum but the start. A hop's end may fall further. A single hop may be undone, so these aren't the activation energies of diffusion. A hop is a site's lowest of its sort in r²SCAN, even where the defect would sooner ionise. A site has no value where none of that sort was converged, and may have none where its search suggests a lower one, so those that have one needn't be typical. Nor has it one in a method in which the hop is shallow, with a filled level at its start or a counted saddle over the conduction edge or within 0.3 eV of it. Against the RPA at the same structures, 36 barriers of defects with H were on average 12% lower in r²SCAN, and 7 to 8% in HSE06 and DD-PBE0, while HISS's scattered by 12%. For 24 of bare vacancies, the root mean square difference was 5% in HSE06 and DD-PBE0, 10% in r²SCAN and 14% in HISS. Converged again in cells eight times as large, in r²SCAN at the lower cutoff, 61 barriers moved by 0.10 eV (root mean square; 12% of their mean), and most where the defect rearranges the film widely. Nine more had saddles whose filled level lay over r²SCAN's conduction edge or within 0.3 eV of it, and at least four of those ionised. Even with their electrons kept at the defect, the nine fell by 25% on average (17% in HSE06 at those structures), and two by over 75%. We found no measured barrier or rate that is known to be this defect's, so these values are unchecked. Models of films' anneals and transistors' drift that were built on like calculations have missed their tests against measurements."], "members": [{"member": "cell 1, site 130 (In3)", "r²SCAN": 1.02, "DD-PBE0": 1.19, "HISS": 1.35}, {"member": "cell 1, site 161 (In3)", "r²SCAN": 2.39, "DD-PBE0": 2.44, "HISS": 2.66}, {"member": "cell 2, site 94 (In3)", "r²SCAN": 2.27, "DD-PBE0": 2.36, "HISS": 2.56}, {"member": "cell 3, site 85 (In4)", "note": "In r²SCAN it would probably ionise first.", "r²SCAN": 1.31, "DD-PBE0": 1.31, "HISS": 1.43}, {"member": "cell 4, site 117 (In3)", "r²SCAN": 1.4, "DD-PBE0": 1.53, "HISS": 1.83}, {"member": "cell 4, site 123 (In4)", "r²SCAN": 0.68, "DD-PBE0": 0.71, "HISS": 0.77}, {"member": "cell 5, site 167 (In3Zn)", "r²SCAN": 1.96, "DD-PBE0": 1.94, "HISS": 2.13}, {"member": "cell 5, site 176 (In2Ga)", "r²SCAN": 1.67, "DD-PBE0": 1.65, "HISS": 1.72}, {"member": "cell 5, site 95 (In3Ga)", "r²SCAN": 2.11, "DD-PBE0": 1.98, "HISS": 1.93}, {"member": "cell 6, site 133 (In4)", "r²SCAN": 2.08, "DD-PBE0": 2.13, "HISS": 2.24}, {"member": "cell 6, site 79 (In4)", "r²SCAN": 1.01, "DD-PBE0": 0.91, "HISS": 0.8}, {"member": "cell 7, site 116 (In3Ga)", "r²SCAN": 1.96, "DD-PBE0": 1.89, "HISS": 1.94}, {"member": "cell 7, site 128 (In2Ga)", "r²SCAN": 1.17, "DD-PBE0": 1.16, "HISS": 1.33}, {"member": "cell 7, site 153 (InGaZn)", "note": "In r²SCAN it would probably ionise first.", "r²SCAN": 1.41, "DD-PBE0": 1.37, "HISS": 1.35}], "agreement": {"margin": 0.05, "all methods": {"on_each_member's_sign": {"agree": 14, "disagree": 0}, "on_each_pair's_order": {"agree": 79, "disagree": 4, "too_close_to_tell": 8}}, "DD-PBE0 against r²SCAN": {"on_each_member's_sign": {"agree": 14, "disagree": 0}, "on_each_pair's_order": {"agree": 85, "disagree": 0, "too_close_to_tell": 6}, "mean_difference": 0.00929, "mean_absolute_difference_as_percent_of_the_mean_size": 4.1, "mean_absolute_difference_in_changes_between_members_as_percent_of_their_mean_size": 15.7}, "HISS against r²SCAN": {"on_each_member's_sign": {"agree": 14, "disagree": 0}, "on_each_pair's_order": {"agree": 79, "disagree": 3, "too_close_to_tell": 9}, "mean_difference": 0.114, "mean_absolute_difference_as_percent_of_the_mean_size": 11.3, "mean_absolute_difference_in_changes_between_members_as_percent_of_their_mean_size": 34.7}}}]}